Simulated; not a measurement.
{"formula": "CaMgSn", "space_group": "P-62m", "property": "optical response and colour of a metal", "method": {"name": "r²SCAN", "program": "dft", "known_error": "In our tests on 21 metals, its reflectance near 633 nm missed the measured one by 4 percentage points in the median, but by 19 to 28 in copper, TiN and AuAl₂, and in an earlier test by 38 in VN."}, "notes": ["The spectrum is that of independent particles, without local fields or spin–orbit coupling. The free electrons' damping isn't calculated, but taken as 0.1 eV. The transitions between bands are smeared by 0.1 eV, and their lifetimes, which would smooth peaks and dips, are left out.", "A reflectance is a flat surface's at normal incidence, and the colour is that of its mirror reflection in daylight. They and ε are means over polarisations. The film is free-standing and has that mean ε, and the sunlight is AM1.5G. The sphere is far smaller than the wavelength, and a value for a range is a mean over photon energy. The dip is the lowest clear local minimum from 390 to 750 nm, and its place is only rough."], "caution": "Some of these results are doubtful; see the notes after them.", "structure": {"cell": {"a": 7.677, "c": 4.716}, "sites": [["Ca", "3f", 0.4271, 0, 0], ["Mg", "3g", 0.7511, 0, 0.5], ["Sn", "1a", 0, 0, 0], ["Sn", "2d", "1/3", "2/3", 0.5]], "relaxed_in": "r²SCAN", "starting_structure": "a calculated one from the Open Quantum Materials Database"}, "values": {"unscreened_plasma_energy_of_free_electrons_eV": null, "polarisation_of_plasmon_and_onset": "none, as they are those of the mean ε", "lowest_plasmon_eV": null, "interband_onset_eV": null, "reflectance_percent": {"450 nm": 60, "550 nm": 58, "633 nm": 62, "650 nm": 62}, "permittivity_at_633_nm": {"ε1": 8.0, "ε2": 39}, "dip_in_reflectance": {"wavelength_nm": 400, "reflectance_percent": 55}, "interband_ε2": {"0.5 eV": 0.81, "0.75 eV": 0.69, "1 eV": 0.79, "1.25 eV": 1.6, "1.5 eV": 17, "2 eV": 37, "3 eV": 15, "5 eV": 4.6}, "colour_CIELAB": {"L*": 82, "a*": 2, "b*": 0, "C*": 2}, "sunlight_absorbed_by_an_opaque_piece_percent": 45, "daylight_through_a_10_nm_film_percent": 14, "width_of_hyperbolic_range_eV": 0.0, "absorption_of_a_small_sphere_in_water_um2_per_um3": {"400 to 700 nm": 11, "700 to 1350 nm": 0.75}, "mean_interband_ε2_from_800_to_2500_nm": 3.0}, "ground_state": {"method": "r²SCAN", "program": "dft", "energy_above_hull_meV_per_atom": 0, "magnetic_order": "none"}, "notes_on_the_results": {"notes": ["In this method it is a semimetal, whose few free carriers depend on how the Fermi level is smeared. Their plasma energy comes out about 0.2 eV (0.1 across c and 0.3 along c), which is too rough to count as a value, and the plasmon gets none either.", "Up to 8 eV, the mean ε₂ of the transitions between bands has a local peak of 45 at 1.8 eV. It is already over 1 at 0.3 eV, the lowest energy that is looked at, so no onset is given. But it falls under 1 higher up. Counting only energies below 5 eV, it stays there longest from 0.37 eV, and that stretch ends at 1.09 eV.", "The absorption of a small sphere of it in water has no strong, clear peak between 0.5 and 5 eV, but rises to 114 μm² per μm³ by 5 eV. The sphere's plasmon needs ε₁ near −3.5 and a small ε₂.", "From 2.11 eV to 2.41 eV, ε₁ is negative for one polarisation and positive for another, and that is the widest of several such stretches. But to count as hyperbolic it has to be larger in size than ε₂ in both, and no such range is 0.05 eV wide. Within that stretch it comes nearest at 2.24 eV, where ε is 3.9 + 27i across c and −4.2 + 29i along c.", "The remaining notes are on the crystal's structure and ground state.", "The ground state's bands, in r²SCAN, touch or overlap only slightly, and that functional can close a real gap."]}, "run_times": {"this_property": ["r²SCAN single point with independent-particle optics (9 atoms, 324 k-points, 82 empty bands): 40 min on 4 vCPUs (AMD EPYC)."]}}